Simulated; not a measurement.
{"formula": "PbS3", "space_group": "P2_1/m", "property": "Seebeck coefficient against doping and temperature", "of": {"carriers": "electrons"}, "method": {"name": "Boltzmann equation at a constant relaxation time, on HSE06's bands with spin–orbit coupling, as our own script fitted them to its levels and r²SCAN's", "program": "The DFT code and BoltzTraP2 26.3.1", "known_error": "In our tests on 16 doped crystals with gaps under 1 eV in r²SCAN, it missed 66 measured coefficients by 20 μV/K in the median, and nine in ten by under 70. Our checks add no k-points between the lines that a note describes, so a value can occasionally be off by several times what they show, above all where many bands cross near an edge, as in a supercell."}, "notes": ["Each mass is that of one parabolic band with as many electrons and the same conductivity or Seebeck coefficient. Those are of the electrons alone, and count the undoped crystal's own among them.", "While one sign of carrier conducts, the coefficient depends on how the relaxation time changes with energy, and not on its length. The second set of values has scattering in proportion to the density of states, which in doped crystals missed measurements by more, nearly always falling short, and sometimes had the wrong sign.", "The highest power factor is sought among the dopings of 10¹⁷ to 10²¹ per cm³ that give the coefficient the carriers' own sign, and leave the Fermi level within 0.5 eV of the gap.", "Doping only moves the Fermi level in the static crystal's bands, which is crude at 10²¹ per cm³. Phonon drag and polarons are left out, and whether the crystal can be so doped or so heated isn't calculated.", "The remaining notes are on the crystal's structure and ground state.", "Without spin–orbit coupling, the gap in r²SCAN+rVV10 of a compound of Pb, Bi or Po can be far wider than the real one, as it is in PbTe and Bi₂Te₃."], "caution": "Some of these results are doubtful; see the notes after them.", "values": {"net_doping_per_cm3": [1e+18, 1e+19, 1e+20, 1e+21], "seebeck_coefficient_microvolt_per_K": {"300 K": [-394, -207, -80, -17], "600 K": [-494, -308, -140, -44], "900 K": [-202, -357, -189, -77]}, "seebeck_coefficient_with_scattering_by_density_of_states_microvolt_per_K": {"300 K": [-331, -145, -24, 16], "600 K": [-416, -231, -71, 22], "900 K": [-114, -274, -113, 13]}, "seebeck_coefficient_by_axis_microvolt_per_K": {"best conducting": {"300 K": [-391, -205, -79, -23], "600 K": [-489, -305, -136, -51], "900 K": [-140, -348, -201, -82]}, "second": {"300 K": [-401, -214, -87, -10], "600 K": [-508, -320, -150, -36], "900 K": [-296, -374, -183, -72]}, "third": {"300 K": [-377, -187, -40, -12], "600 K": [-453, -265, -89, -42], "900 K": [-100, -301, -136, -68]}}, "conductivity_over_relaxation_time_1e18_per_ohm_m_s": {"300 K": [0.11, 1.0, 7.9, 35], "600 K": [0.086, 0.83, 7.0, 34], "900 K": [0.17, 0.69, 6.0, 32]}, "conductivity_over_relaxation_time_by_axis_1e18_per_ohm_m_s": {"best conducting": {"300 K": [0.15, 1.5, 11, 59], "600 K": [0.12, 1.2, 9.9, 57], "900 K": [0.26, 0.97, 8.6, 53]}, "second": {"300 K": [0.13, 1.3, 11, 42], "600 K": [0.11, 1.1, 9.8, 42], "900 K": [0.21, 0.96, 8.3, 40]}, "third": {"300 K": [0.035, 0.32, 1.7, 2.8], "600 K": [0.022, 0.21, 1.3, 2.9], "900 K": [0.038, 0.14, 1.0, 3.0]}}, "undoped_seebeck_coefficient_microvolt_per_K": {"300 K": -120, "600 K": -53, "900 K": -28}, "undoped_seebeck_coefficient_with_scattering_by_density_of_states_microvolt_per_K": {"300 K": -87, "600 K": 18, "900 K": 37}, "undoped_seebeck_coefficient_by_axis_microvolt_per_K": {"best conducting": {"300 K": 64, "600 K": 48, "900 K": 40}, "second": {"300 K": -345, "600 K": -202, "900 K": -144}, "third": {"300 K": -408, "600 K": -70, "900 K": 79}}, "undoped_conductivity_over_relaxation_time_1e18_per_ohm_m_s": {"300 K": 1.4e-05, "600 K": 0.013, "900 K": 0.16}, "undoped_conductivity_over_relaxation_time_by_axis_1e18_per_ohm_m_s": {"best conducting": {"300 K": 2.4e-05, "600 K": 0.021, "900 K": 0.25}, "second": {"300 K": 1.5e-05, "600 K": 0.014, "900 K": 0.18}, "third": {"300 K": 3.9e-06, "600 K": 0.0031, "900 K": 0.037}}, "undoped_carriers_of_each_sign_per_cm3": {"300 K": 74000000000000.0, "600 K": 7.9e+16, "900 K": 1.2e+18}, "fermi_level_above_the_conduction_band_bottom_eV": {"300 K": [-0.05, 0.02, 0.13, 0.44], "600 K": [-0.17, -0.05, 0.11, 0.41], "900 K": [-0.28, -0.14, 0.06, 0.38]}, "conductivity_mass_in_electron_masses": {"300 K": [0.27, 0.28, 0.35, 0.81], "600 K": [0.33, 0.34, 0.4, 0.83], "900 K": [0.41, 0.42, 0.47, 0.88]}, "seebeck_mass_in_electron_masses": {"300 K": [0.46, 0.47, 0.6, 0.57], "600 K": [0.54, 0.54, 0.6, 0.74], "900 K": [0.59, 0.6, 0.63, 0.89]}, "highest_power_factor_over_relaxation_time_1e10_W_per_m_K2_s": {"300 K": 5.2, "600 K": 14, "900 K": 22}, "doping_at_that_power_factor_per_cm3": {"300 K": 6e+19, "600 K": 9e+19, "900 K": 2e+20}, "seebeck_coefficient_at_that_power_factor_microvolt_per_K": {"300 K": -103, "600 K": -147, "900 K": -155}, "gap_of_these_bands_eV": 0.6}, "structure": {"cell": {"a": 5.619, "b": 4.015, "c": 9.341, "beta": 105.21}, "sites": [["Pb", "2e", 0.1986, 0.25, 0.3607], ["S", "2e", 0.3483, 0.25, 0.861], ["S", "2e", 0.6947, 0.25, 0.9429], ["S", "2e", 0.7241, 0.25, 0.4414]], "relaxed_in": "r²SCAN+rVV10", "starting_structure": "a calculated one from the Alexandria database"}, "ground_state": {"method": "r²SCAN+rVV10", "program": "dft", "energy_above_hull_meV_per_atom": 84, "magnetic_order": "none"}, "notes_on_the_results": {"notes": ["The bands are r²SCAN's, corrected by a fit to HSE06's own levels at 58 k-points. Near the edges the fit misses a point that is left out of it by about 2 meV, on average.", "The bands have a gap of 0.60 eV, against a gap of 0.38 eV in r²SCAN with spin–orbit coupling.", "Within 0.3 eV of their bottom, the conduction bands have minima at a point near k = (0.21, 0, 0.04) (2 valleys). Here k is in the reciprocal axes of the conventional cell. Valleys with a barrier of under 15 meV between them count as one. Where two bands cross, the interpolation can make the crossing look like a valley.", "The sums count the calculated bands' states within 1.2 eV of the band edges, with BoltzTraP2's limit on the Fermi function's argument (fd._FD_XMAX) set to 60. For the second set, our script finds the mean squared velocity at each energy in bins of 0.005 meV, on up to eight randomly shifted k-meshes.", "BoltzTraP2 interpolated the bands from 1,391 k-points that symmetry leaves distinct, and misses further points near the edges by about 1 meV. The crystal's lattice planes lie up to 9.0 Å apart, so each k-point near a band edge was put on a line of 12 across the zone, at right angles to those planes. As a check, the sums were repeated with lines of half as many, and with a Fourier series that is smoother from one line to the next, each time with other random shifts. That changes the given tables of Seebeck coefficients and conductivities by 3% or less, with a coefficient's size taken as at least 86 μV/K and at most 500.", "The undoped crystal's own electrons and holes change the coefficient by 10 μV/K or more up to 10¹⁹ per cm³ at 900 K, and the second set's often at heavier doping and lower temperature too. Those values hang on the gap, and on giving electrons and holes the same relaxation time.", "The undoped values hang on the gap, and the coefficient above all on the assumption that electrons and holes have the same relaxation time. At 600 and 900 K the two sets disagree even in its sign, so the bands alone don't settle it. At 300 and 600 K they hold only for a perfect crystal, since a real one's defects can outnumber so few carriers.", "The values without an axis are for grains of all orientations side by side. In so low a symmetry the axes are the conductivity's principal ones, which are found anew at each doping and temperature. It can conduct under 5% as well along the third as it does at best, so the coefficient there is of little use, and a few carriers of the other sign can set it."]}, "run_times": {"this_property": ["r²SCAN single point, 2 runs (8 atoms): 5 s (48 k-points) and 7 s (180 k-points) on 4 vCPUs (AMD EPYC).", "r²SCAN single point with band energies (8 atoms, 120 k-points, bands at 200 k-points): 7 s on 16 vCPUs (AMD EPYC).", "r²SCAN single point with band energies, 2 runs (8 atoms, 120 k-points): 8 s (bands at 27 k-points) and 8 s (bands at 22 k-points) on 4 vCPUs (AMD EPYC).", "r²SCAN+SOC single point with band energies, 5 runs (8 atoms, 105 k-points): from 5 s (bands at 15 k-points) to 25 s (bands at 139 k-points) on 16 vCPUs, summing to 65 s.", "Gaussian-process model of a hybrid's correction to the bands, 3 runs: 1 to 2 s each on 4 vCPUs (AMD EPYC), summing to 4 s.", "HSE06+SOC single point with band energies, 2 runs (8 atoms, 32 k-points, light settings): 63 s (bands at 19 k-points) and 2.0 min (bands at 24 k-points) on 16 vCPUs.", "r²SCAN+SOC single point with band energies, 5 runs (8 atoms, 105 k-points, bands at 207 k-points): 35 to 53 s each on 16 vCPUs (Intel Xeon), summing to 4.0 min.", "BoltzTraP2, band interpolation and Boltzmann transport, 3 runs (8 atoms, 4 bands): from 28 s to 70 s (both of those: 1,391 irreducible k-points) on 4 vCPUs (AMD EPYC), summing to 2.3 min.", "BoltzTraP2, band interpolation and search for valleys (8 atoms, 4 bands, 362 irreducible k-points): 15 s on 4 vCPUs (AMD EPYC).", "Together these used 2.4 vCPU-hours."]}}